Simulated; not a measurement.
{"formula": "FeNi5Sb", "space_group": "P4/mmm", "property": "altermagnetism and spin splitting", "method": {"name": "r²SCAN", "program": "dft", "known_error": "Its classing of a given order agreed with a second analysis for all 137 antiferromagnets in our tests, so it is as sure as the calculated order and structure."}, "notes": ["The values leave out spin–orbit coupling.", "The remaining notes are on the crystal's structure and ground state.", "r²SCAN puts the magnetic metals Cr, Fe and Co too low in energy beside many of their compounds, so one that has been made can seem unstable, most of all where that element is among its competing phases.", "r²SCAN can give a metal moments that are too large, or that the real one lacks, and can choose the wrong order."], "structure": {"cell": {"a": 3.551, "c": 7.146}, "sites": [["Fe", "1a", 0, 0, 0], ["Ni", "1c", 0.5, 0.5, 0], ["Ni", "4i", 0, 0.5, 0.2395], ["Sb", "1d", 0.5, 0.5, 0.5]], "relaxed_in": "r²SCAN", "starting_structure": "a calculated one from the Alexandria database"}, "values": {"is_altermagnet": false, "largest_spin_moment_within_a_sphere_μB": 3.21}, "ground_state": {"method": "r²SCAN", "program": "dft", "energy_above_hull_meV_per_atom": 91, "magnetic_order": "antiferromagnetic"}, "notes_on_the_results": {"notes": ["In the calculated order, spins are parallel out to 7.10 Å, and opposed in all of the Fe–Fe pairs at 7.15 Å and in all of the Ni1–Ni1 pairs at 7.15 Å. That leaves out the Ni atoms with smaller moments. An element's sites are numbered as they come in the structure. The real crystal's pattern can be another.", "It isn't an altermagnet, since a translation takes one spin's atoms to the other's, which makes the two spins' bands the same at every k-point. None of the orders that were searched is one."]}}